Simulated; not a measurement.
{"formula": "Ag4AuTe5", "space_group": "I4/m", "property": "optical response and colour of a metal", "method": {"name": "r²SCAN+rVV10", "program": "dft", "known_error": "In our tests on 21 metals, its reflectance near 633 nm missed the measured one by 4 percentage points in the median, but by 19 to 28 in copper, TiN and AuAl₂, and in an earlier test by 38 in VN."}, "notes": ["The spectrum is that of independent particles, without local fields or spin–orbit coupling. The free electrons' damping isn't calculated, but taken as 0.1 eV. The transitions between bands are smeared by 0.1 eV, and their lifetimes, which would smooth peaks and dips, are left out.", "A reflectance is a flat surface's at normal incidence, and the colour is that of its mirror reflection in daylight. They and ε are means over polarisations. The film is free-standing and has that mean ε, and the sunlight is AM1.5G. The sphere is far smaller than the wavelength, and a value for a range is a mean over photon energy. The dip is the lowest clear local minimum from 390 to 750 nm, and its place is only rough.", "r²SCAN+rVV10 puts the filled d bands of Ag too high, so any transitions from them begin too low, in a true metal by some tenths of an eV.", "The lowest plasmon is taken as the first energy at which ε₁ rises through zero with an ε₂ under 2, or under 5 if that zero is sharp. The strongest peak of energy loss can lie far higher."], "structure": {"cell": {"a": 9.161, "c": 5.782}, "sites": [["Ag", "8h", 0.2026, 0.3998, 0], ["Au", "2a", 0, 0, 0], ["Te", "2b", 0, 0, 0.5], ["Te", "8h", 0.0889, 0.7081, 0]], "relaxed_in": "r²SCAN+rVV10", "starting_structure": "a calculated one from the Alexandria database"}, "values": {"unscreened_plasma_energy_of_free_electrons_eV": 5.35, "least_unscreened_plasma_energy_over_polarisations_eV": 4.61, "polarisation_of_plasmon_and_onset": "along c", "lowest_plasmon_eV": 2.4, "interband_onset_eV": null, "width_of_clear_window_above_plasmon_eV": 0.0, "reflectance_percent": {"450 nm": 27, "550 nm": 57, "633 nm": 79, "650 nm": 81}, "permittivity_at_633_nm": {"ε1": -8.3, "ε2": 3.5}, "dip_in_reflectance": {"wavelength_nm": 490, "reflectance_percent": 12}, "interband_ε2": {"0.5 eV": 124, "0.75 eV": 59, "1 eV": 27, "1.25 eV": 13, "1.5 eV": 6.6, "2 eV": 3.0, "3 eV": 8.4, "5 eV": 6.4}, "plasmonic_quality_−ε1/ε2_at_633_nm": 2.4, "colour_CIELAB": {"L*": 78, "a*": 20, "b*": 37, "C*": 42}, "sunlight_absorbed_by_an_opaque_piece_percent": 29, "daylight_through_a_10_nm_film_percent": 71, "width_of_hyperbolic_range_eV": 0.0, "absorption_of_a_small_sphere_in_water_um2_per_um3": {"400 to 700 nm": 30, "700 to 1350 nm": 2.5}, "mean_interband_ε2_from_800_to_2500_nm": 38}, "ground_state": {"method": "r²SCAN+rVV10", "program": "dft", "energy_above_hull_meV_per_atom": 48, "magnetic_order": "none"}, "notes_on_the_results": {"notes": ["The free electrons' plasma energy is 5.35 eV (4.6 across c and 6.6 along c). The plasmon is given for light polarised along c, where the crystal conducts best. With the transitions between bands, the lowest plasmon lies at 2.40 eV, where that polarisation's ε₁ rises through zero and ε₂, with the free electrons' part, is 1.7. By axis, the lowest plasmons are: 2.43 eV across c and 2.40 eV along c.", "Up to 8 eV, the mean ε₂ of the transitions between bands has a local peak of 16 at 3.4 eV. For light polarised along c, the ε₂ of the transitions between bands is already over 1 at 0.3 eV, the lowest energy that is looked at, so no onset is given. It is over 1 at the plasmon, so no clear window, in which it would stay under 1, opens there.", "At 633 nm, depending on the polarisation, it reflects 76% across c and 86% along c, a contrast of 10 points.", "Between 0.5 and 5 eV, a small sphere of it in water absorbs with its most prominent peak at 2.22 eV, where its cross-section for each volume is 99 μm² per μm³ and ε is −3.3 + 1.6i for the polarisation that absorbs most. The sphere's plasmon needs ε₁ near −3.5 and a small ε₂.", "From 3.44 eV to 3.54 eV, ε₁ is negative for one polarisation and positive for another, and that is the widest of several such stretches. But to count as hyperbolic it has to be larger in size than ε₂ in both, and no such range is 0.05 eV wide. Within that stretch it comes nearest at 3.50 eV, where ε is 0.88 + 16i across c and −0.66 + 14i along c."]}, "run_times": {"this_property": ["r²SCAN+rVV10 single point with independent-particle optics (10 atoms, 256 k-points, 128-point k-mesh for the optics, 158 bands, k·p interpolation between the k-points): 83 s on 4 vCPUs (AMD EPYC)."]}}